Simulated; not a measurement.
{"formula": "Cs5SbO", "space_group": "Immm", "property": "orbital make-up of the electronic states", "method": {"name": "r²SCAN+rVV10, with Löwdin's projections of the states", "program": "our DFT code", "known_error": "In our tests on 61 crystals, our DFT code and VASP agreed within 0.05 eV on a centre and 1 point on a share nine times in ten, but another choice of orbitals often changes a share by 10 to 60% of itself, and typically moves a centre by 0.1 eV, or by 0.3 for an early metal's d and 0.7 for a metal's p."}, "notes": ["Our DFT code projects the states on free atoms' orbitals, made orthogonal by Löwdin's method, and our own script averages over energy, so counts and shares are approximate.", "A shell's centre is the mean energy of the middle 80% of its filled states, over all its element's atoms, and its marks are the means around their 10% and 90% points. Its count includes its share of the bonds, so a formally empty shell has one too.", "What a shell has below the lowest energy that is counted, as in the 2s bands of N, O and F, is left out, so its count can be short.", "Energies are from the valence-band top, and states are counted down to −12 eV, or −17 for Cs 5p and Sb 5s. A shell may have gaps between its marks, so its centre is a mean and needn't be a level. Weight in a distant band can pull a mark far out, and the centre too.", "The shares of the highest filled and the lowest empty state are means over any states that are degenerate with them. Those within 0.3 eV can differ, since a flatter band nearby can outweigh that state.", "The empty d shell of Cs isn't projected on, so the other atoms' shares take in part of that weight.", "These states are calculated without spin–orbit coupling, which would split Cs 5p and Sb 5p.", "The remaining notes are on the crystal's structure and ground state.", "Without spin–orbit coupling, a narrow gap in r²SCAN+rVV10 of a compound of Sb, Te, Hg or Tl can be too wide as well as too narrow."], "caution": "Some of these results are doubtful; see the notes after them.", "values": {"filled_shells": {"Cs 5p": {"electrons_per_atom": 5.9, "centre_eV": -9.97, "lower_mark_eV": -10.7, "upper_mark_eV": -9.4}, "Sb 5s": {"electrons_per_atom": 1.8, "centre_eV": -7.21, "lower_mark_eV": -7.4, "upper_mark_eV": -7.2}, "Sb 5p": {"electrons_per_atom": 4.7, "centre_eV": -0.43, "lower_mark_eV": -0.7, "upper_mark_eV": -0.2}, "O 2p": {"electrons_per_atom": 5.4, "centre_eV": -1.67, "lower_mark_eV": -2.6, "upper_mark_eV": -1.5}}, "shares_within_0.3_eV_of_the_valence_band_top_percent": {"Sb 5p": 84, "the rest": 16}, "shares_within_0.3_eV_of_the_conduction_band_bottom_percent": {"Sb 5s": 10, "Sb 5p": 7, "O 2p": 1, "the rest": 83}, "shares_of_the_highest_filled_state_percent": {"Sb 5p": 89, "the rest": 11}, "shares_of_the_lowest_empty_state_percent": {"Sb 5s": 12, "the rest": 88}}, "structure": {"cell": {"a": 6.262, "b": 8.028, "c": 11.598}, "sites": [["Cs", "2a", 0, 0, 0], ["Cs", "8l", 0, 0.2478, 0.3445], ["Sb", "2d", 0.5, 0, 0.5], ["O", "2b", 0, 0.5, 0.5]], "relaxed_in": "r²SCAN+rVV10", "starting_structure": "a calculated one from the Alexandria database"}, "ground_state": {"method": "r²SCAN+rVV10", "program": "our DFT code", "energy_above_hull_meV_per_atom": 14, "magnetic_order": "none"}, "notes_on_the_results": {"notes": ["The highest energy at which Cs 5p holds most of the states is −9.19 eV, and the next band begins 1.80 eV above that.", "The rest of the states lies in shells that aren't named, such as most elements' outer s, or in no orbital, as between the atoms. At the conduction-band bottom it is so large that the named shells are a poor description. Most metals' empty p shells aren't projected on, so their neighbours' counts and shares take in part of that weight.", "The remaining notes are on the crystal's structure and ground state.", "The crystal's strongest bonds, judged by their lengths, formed layers before its relaxation, and now form a three-dimensional network."]}, "run_times": {"this_property": ["Our DFT code, r²SCAN+rVV10 single point with density of states (7 atoms, 6×6×6 k-mesh, 10×10×10 k-mesh for the density of states): 26 s on 16 vCPUs (Intel Xeon)."]}}